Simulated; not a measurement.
{"series": "Core levels after a step on several surfaces: a surface X displaces CO from Mo(CO)₆", "what_changes": "the surface", "about": "These values are gathered from the members' own records, and the series may have further members that aren't given here. A pair of members is compared in the methods that have both. The methods disagree on it if two put it in opposite orders, each by more than any stated margin, and it's otherwise too close to tell if one is within that margin. Signs are counted likewise. A percentage is null where the mean size is within the margin. Agreement between methods doesn't show that they're right.", "quantities": [{"quantity": "Mo 3d5/2 binding energy from the clean face's vacuum level, in eV", "methods_and_checks": ["Plane-wave PAW DFT in VASP 6.6.1, as the difference of total energies with and without a core hole, corrected on a surface for the hole's periodic images. Each functional takes the same structure, which r²SCAN+rVV10 in our DFT code relaxed, mostly from a learned potential's proposal. Each element's binding energies are tied to one measured line, so the functionals' agreement on their size shows little, and it's their changes between members that test them. The runs have a frozen core, and on our test molecules r²SCAN's 2p shifts of Al, Si, P and S were on average 6 to 7% larger than all-electron PySCF's, by up to 0.6 eV, and some metals' were off by as large a share or more. A small shift whose initial- and final-state parts nearly cancel can be off by a larger one. A member with unlike atoms of an element gives the sort that its note names. Unless the quantity names an element, that atom can be of another element from one member to the next, as the one that binds comes first. Outside metals each face has its own zero, its vacuum level, so a change of binding energy between faces includes that of their potentials, and spectra wouldn't show it as it stands. Members can differ in their site and coverage, and their own records have the known errors."], "members": [{"member": "hydroxylated monoclinic HfO₂(-111), with 2.3 terminal OH and 2.3 bridging OH per nm²", "note": "", "r²SCAN": 233.56, "HSE06": 233.61, "PBEsol": 233.46}, {"member": "α-cristobalite SiO₂(101) with 4.9 single silanols per nm²", "note": "", "r²SCAN": 233.86, "HSE06": 233.88, "PBEsol": 233.79}, {"member": "β-Si₃N₄(0001) with 6.0 NH₂ and 6.0 NH per nm²", "note": "", "r²SCAN": 232.39, "HSE06": 232.43, "PBEsol": 232.31}], "agreement": {"margin": 0.1, "all methods": {"on_each_member's_sign": {"agree": 3, "disagree": 0}, "on_each_pair's_order": {"agree": 3, "disagree": 0}}, "HSE06 against r²SCAN": {"on_each_member's_sign": {"agree": 3, "disagree": 0}, "on_each_pair's_order": {"agree": 3, "disagree": 0}, "mean_difference": 0.0367, "mean_absolute_difference_as_percent_of_the_mean_size": 0.0, "mean_absolute_difference_in_changes_between_members_as_percent_of_their_mean_size": 2.0}, "PBEsol against r²SCAN": {"on_each_member's_sign": {"agree": 3, "disagree": 0}, "on_each_pair's_order": {"agree": 3, "disagree": 0}, "mean_difference": -0.0833, "mean_absolute_difference_as_percent_of_the_mean_size": 0.0, "mean_absolute_difference_in_changes_between_members_as_percent_of_their_mean_size": 2.0}}}, {"quantity": "O 1s binding energy from the clean face's vacuum level, in eV", "methods_and_checks": ["Plane-wave PAW DFT in VASP 6.6.1, as the difference of total energies with and without a core hole, corrected on a surface for the hole's periodic images. Each functional takes the same structure, which r²SCAN+rVV10 in our DFT code relaxed, mostly from a learned potential's proposal. Each element's binding energies are tied to one measured line, so the functionals' agreement on their size shows little, and it's their changes between members that test them. The runs have a frozen core, and on our test molecules r²SCAN's 2p shifts of Al, Si, P and S were on average 6 to 7% larger than all-electron PySCF's, by up to 0.6 eV, and some metals' were off by as large a share or more. A small shift whose initial- and final-state parts nearly cancel can be off by a larger one. A member with unlike atoms of an element gives the sort that its note names. Unless the quantity names an element, that atom can be of another element from one member to the next, as the one that binds comes first. Outside metals each face has its own zero, its vacuum level, so a change of binding energy between faces includes that of their potentials, and spectra wouldn't show it as it stands. Members can differ in their site and coverage, and their own records have the known errors."], "members": [{"member": "hydroxylated monoclinic HfO₂(-111), with 2.3 terminal OH and 2.3 bridging OH per nm²", "note": "", "r²SCAN": 538.43, "HSE06": 538.44, "PBEsol": 538.4}, {"member": "α-cristobalite SiO₂(101) with 4.9 single silanols per nm²", "note": "", "r²SCAN": 538.6, "HSE06": 538.58, "PBEsol": 538.6}, {"member": "β-Si₃N₄(0001) with 6.0 NH₂ and 6.0 NH per nm²", "note": "", "r²SCAN": 537.17, "HSE06": 537.18, "PBEsol": 537.17}], "agreement": {"margin": 0.1, "all methods": {"on_each_member's_sign": {"agree": 3, "disagree": 0}, "on_each_pair's_order": {"agree": 3, "disagree": 0}}, "HSE06 against r²SCAN": {"on_each_member's_sign": {"agree": 3, "disagree": 0}, "on_each_pair's_order": {"agree": 3, "disagree": 0}, "mean_difference": 0.0, "mean_absolute_difference_as_percent_of_the_mean_size": 0.0, "mean_absolute_difference_in_changes_between_members_as_percent_of_their_mean_size": 2.1}, "PBEsol against r²SCAN": {"on_each_member's_sign": {"agree": 3, "disagree": 0}, "on_each_pair's_order": {"agree": 3, "disagree": 0}, "mean_difference": -0.01, "mean_absolute_difference_as_percent_of_the_mean_size": 0.0, "mean_absolute_difference_in_changes_between_members_as_percent_of_their_mean_size": 2.1}}}, {"quantity": "C 1s binding energy from the clean face's vacuum level, in eV", "methods_and_checks": ["Plane-wave PAW DFT in VASP 6.6.1, as the difference of total energies with and without a core hole, corrected on a surface for the hole's periodic images. Each functional takes the same structure, which r²SCAN+rVV10 in our DFT code relaxed, mostly from a learned potential's proposal. Each element's binding energies are tied to one measured line, so the functionals' agreement on their size shows little, and it's their changes between members that test them. The runs have a frozen core, and on our test molecules r²SCAN's 2p shifts of Al, Si, P and S were on average 6 to 7% larger than all-electron PySCF's, by up to 0.6 eV, and some metals' were off by as large a share or more. A small shift whose initial- and final-state parts nearly cancel can be off by a larger one. A member with unlike atoms of an element gives the sort that its note names. Unless the quantity names an element, that atom can be of another element from one member to the next, as the one that binds comes first. Outside metals each face has its own zero, its vacuum level, so a change of binding energy between faces includes that of their potentials, and spectra wouldn't show it as it stands. Members can differ in their site and coverage, and their own records have the known errors."], "members": [{"member": "hydroxylated monoclinic HfO₂(-111), with 2.3 terminal OH and 2.3 bridging OH per nm²", "note": "", "r²SCAN": 292.05, "HSE06": 292.47, "PBEsol": 292.0}, {"member": "α-cristobalite SiO₂(101) with 4.9 single silanols per nm²", "note": "", "r²SCAN": 292.19, "HSE06": 292.55, "PBEsol": 292.18}, {"member": "β-Si₃N₄(0001) with 6.0 NH₂ and 6.0 NH per nm²", "note": "", "r²SCAN": 290.75, "HSE06": 291.12, "PBEsol": 290.74}], "agreement": {"margin": 0.1, "all methods": {"on_each_member's_sign": {"agree": 3, "disagree": 0}, "on_each_pair's_order": {"agree": 2, "disagree": 0, "too_close_to_tell": 1}}, "HSE06 against r²SCAN": {"on_each_member's_sign": {"agree": 3, "disagree": 0}, "on_each_pair's_order": {"agree": 2, "disagree": 0, "too_close_to_tell": 1}, "mean_difference": 0.383, "mean_absolute_difference_as_percent_of_the_mean_size": 0.1, "mean_absolute_difference_in_changes_between_members_as_percent_of_their_mean_size": 4.2}, "PBEsol against r²SCAN": {"on_each_member's_sign": {"agree": 3, "disagree": 0}, "on_each_pair's_order": {"agree": 3, "disagree": 0}, "mean_difference": -0.0233, "mean_absolute_difference_as_percent_of_the_mean_size": 0.0, "mean_absolute_difference_in_changes_between_members_as_percent_of_their_mean_size": 2.8}}}, {"quantity": "shift from the substrate's own line, of a surface atom that the species has changed, in eV", "methods_and_checks": ["Plane-wave PAW DFT in VASP 6.6.1, as the difference of total energies with and without a core hole, corrected on a surface for the hole's periodic images. Each functional takes the same structure, which r²SCAN+rVV10 in our DFT code relaxed, mostly from a learned potential's proposal. Each element's binding energies are tied to one measured line, so the functionals' agreement on their size shows little, and it's their changes between members that test them. The runs have a frozen core, and on our test molecules r²SCAN's 2p shifts of Al, Si, P and S were on average 6 to 7% larger than all-electron PySCF's, by up to 0.6 eV, and some metals' were off by as large a share or more. A small shift whose initial- and final-state parts nearly cancel can be off by a larger one. A member with unlike atoms of an element gives the sort that its note names. Unless the quantity names an element, that atom can be of another element from one member to the next, as the one that binds comes first. Outside metals each face has its own zero, its vacuum level, so a change of binding energy between faces includes that of their potentials, and spectra wouldn't show it as it stands. Members can differ in their site and coverage, and their own records have the known errors."], "members": [{"member": "hydroxylated monoclinic HfO₂(-111), with 2.3 terminal OH and 2.3 bridging OH per nm²", "note": "1s of surface O bonded to H and 2 Hf, and to Mo of the species; its sort is unchecked against measurements", "r²SCAN": 1.32, "HSE06": 1.31, "PBEsol": 1.21}, {"member": "α-cristobalite SiO₂(101) with 4.9 single silanols per nm²", "note": "1s of surface O bonded to H and Si, and to Mo of the species; its sort is unchecked against measurements", "r²SCAN": 0.89, "HSE06": 0.88, "PBEsol": 0.85}, {"member": "β-Si₃N₄(0001) with 6.0 NH₂ and 6.0 NH per nm²", "note": "1s of surface N bonded to 2 H and Si, and to Mo of the species; its sort is unchecked against measurements", "r²SCAN": 1.94, "HSE06": 1.95, "PBEsol": 1.82}], "agreement": {"margin": 0.1, "all methods": {"on_each_member's_sign": {"agree": 3, "disagree": 0}, "on_each_pair's_order": {"agree": 3, "disagree": 0}}, "HSE06 against r²SCAN": {"on_each_member's_sign": {"agree": 3, "disagree": 0}, "on_each_pair's_order": {"agree": 3, "disagree": 0}, "mean_difference": -0.00333, "mean_absolute_difference_as_percent_of_the_mean_size": 0.7, "mean_absolute_difference_in_changes_between_members_as_percent_of_their_mean_size": 1.9}, "PBEsol against r²SCAN": {"on_each_member's_sign": {"agree": 3, "disagree": 0}, "on_each_pair's_order": {"agree": 3, "disagree": 0}, "mean_difference": -0.09, "mean_absolute_difference_as_percent_of_the_mean_size": 6.5, "mean_absolute_difference_in_changes_between_members_as_percent_of_their_mean_size": 7.6}}}]}